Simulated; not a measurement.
{"formula": "LaNi12B6", "space_group": "Cmc2_1", "property": "the elastic constants, and the bulk, shear and Young's moduli, in a hybrid", "method": {"name": "small strains in a hybrid, starting from the crystal as relaxed in r²SCAN0", "program": "dft", "run_in": "r²SCAN0", "in_general": "The crystal is strained slightly along each independent direction, in the hybrid that relaxed it and its own magnetic order. Each cell's atoms are relaxed on a coarse k-mesh, and r²SCAN's change of stress on a fine one corrects for that, except in a magnetic or correlated insulator, or where a strain nearly closes r²SCAN's gap. The moduli are Hill's means at 0 K. The DFT code relaxes the crystal and each strained cell's atoms, and gives the stresses. Our own scripts combine them and fit the constants.", "caveats": ["Those differ slightly, which adds to the error of any difference between the runs, and can by itself fail a check."]}, "caution": "Some of these results are doubtful; see the notes after them.", "structure": {"cell": {"a": 9.446, "b": 7.333, "c": 10.98}, "sites": [["La", "4a", 0, 0.1683, 0.0018], ["Ni", "4a", 0, 0.2257, 0.4016], ["Ni", "4a", 0, 0.4326, 0.585], ["Ni", "8b", 0.13, 0.0114, 0.2431], ["Ni", "8b", 0.1332, 0.3307, 0.7634], ["Ni", "8b", 0.1332, 0.3415, 0.2267], ["Ni", "8b", 0.1828, 0.1929, 0.5621], ["Ni", "8b", 0.1904, 0.4698, 0.4325], ["B", "4a", 0, 0.1736, 0.6637], ["B", "4a", 0, 0.4828, 0.3343], ["B", "8b", 0.2055, 0.1938, 0.3769], ["B", "8b", 0.2106, 0.4705, 0.6126]], "relaxed_in": "r²SCAN0", "starting_structure": "a measured one from the Crystallography Open Database"}, "values": {"bulk_modulus_in_GPa": null, "shear_modulus_in_GPa": null, "Young's_modulus_in_GPa": null}, "notes_on_the_results": {"notes": ["There are no reliable elastic constants in r²SCAN0. A strained cell lies 9.6 meV per atom lower than it would if its stress were linear in the strain, so the stresses give no reliable elastic constants. That can happen where a strain lets an open shell's orbitals or spins settle into another state, or where the crystal is near an instability.", "A linear fit to the stresses all the same gives, in GPa, C₁₁ = 325, C₁₂ = 78.4, C₁₃ = 152, C₂₂ = 269, C₂₃ = 116, C₃₃ = 344, C₄₄ = 98.6, C₅₅ = 109, C₆₆ = 86.0 (atoms relaxed under strains of about 2%, x along a and y in the plane of a and b). Hill's mean of those gives a bulk modulus of 178 GPa and a shear modulus of 97.3 GPa. These numbers may be far off, and don't count as results."]}, "run_times": {"this_calculation": ["r²SCAN relaxation in a fixed cell for the elastic constants, 14 runs (38 atoms, 320 k-points, spin-polarised): from 27 min (6 steps) to 2.1 h (7 steps) on 16 vCPUs, summing to 17 h.", "r²SCAN0 relaxation in a fixed cell for the elastic constants, 7 runs (38 atoms, 16 k-points, spin-polarised): from 84 min (7 steps) to 7.7 h (13 steps) on 32 vCPUs, summing to 22 h.", "r²SCAN single point for the elastic constants, 14 runs (38 atoms, 16 k-points, spin-polarised): 43 s to 1.8 min each on 4 vCPUs (AMD EPYC), summing to 15 min.", "r²SCAN single point for the elastic constants, 12 runs (38 atoms, 18 k-points, spin-polarised): 19 to 31 s each on 16 vCPUs (AMD EPYC), summing to 4.7 min.", "r²SCAN single point for the elastic constants, 14 runs (38 atoms, 320 k-points, spin-polarised): 7.6 to 28 min each on 16 vCPUs, summing to 3.9 h.", "r²SCAN0 single point for the elastic constants, 7 runs (38 atoms, 18 k-points, spin-polarised): 42 to 91 min each on 32 vCPUs, summing to 7.2 h.", "Together these used 1264 vCPU-hours."]}}